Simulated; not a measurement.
{"formula": "Rh2CuZn3", "space_group": "P4/mmm", "property": "orbital make-up of the electronic states", "method": {"name": "r²SCAN, with Löwdin's projections of the states", "program": "our DFT code", "known_error": "In our tests on 61 crystals, our DFT code and VASP agreed within 0.05 eV on a centre and 1 point on a share nine times in ten, but another choice of orbitals often changes a share by 10 to 60% of itself, and typically moves a centre by 0.1 eV, or by 0.3 for an early metal's d and 0.7 for a metal's p."}, "notes": ["Our DFT code projects the states on free atoms' orbitals, made orthogonal by Löwdin's method, and our own script averages over energy, so counts and shares are approximate.", "A shell's centre is the mean energy of the middle 80% of its filled states, over all its element's atoms, and its marks are the means around their 10% and 90% points. Its count includes its share of the bonds, so a formally empty shell has one too.", "In our tests against measurement (in arXiv:1505.05245 and arXiv:2007.11150), r²SCAN put the d states of Zn and Cd 1.6 to 3.2 eV too high.", "Energies are from the Fermi level, and states are counted down to −12 eV, or −17 for Zn 3d. A shell may have gaps between its marks, so its centre is a mean and needn't be a level. Weight in a distant band can pull a mark far out, and the centre too.", "Densities of states are of both spins, and are converged to about 5%, except beside narrow peaks and in dips. Those at the Fermi level are averaged over about 0.1 eV, so beside a steep edge they take in its tail."], "caution": "Some of these results are doubtful; see the notes after them.", "values": {"filled_shells": {"Rh 4d": {"electrons_per_atom": 8.8, "centre_eV": -2.15, "lower_mark_eV": -4.9, "upper_mark_eV": -0.7}, "Cu 3d": {"electrons_per_atom": 9.8, "centre_eV": -3.37, "lower_mark_eV": -4.5, "upper_mark_eV": -2.4}, "Zn 3d": {"electrons_per_atom": 10.0, "centre_eV": -7.16, "lower_mark_eV": -7.6, "upper_mark_eV": -6.2}}, "states_at_the_fermi_level_per_eV_per_atom": 0.26, "mean_states_per_eV_per_atom_in_ranges_from_the_fermi_level": {"−1.5 to 0 eV": 0.86, "−0.3 to 0 eV": 0.29, "0 to 0.3 eV": 0.25, "0 to 1.5 eV": 0.28}, "shares_at_the_fermi_level_percent": {"Rh 4d": 51, "Cu 3d": 3, "Zn 3d": 2, "the rest": 44}, "states_at_the_fermi_level_per_eV_per_atom_of_its_element": {"Rh 4d": 0.4, "Cu 3d": 0.049, "Zn 3d": 0.012}}, "structure": {"cell": {"a": 3.017, "c": 8.6}, "sites": [["Rh", "2g", 0, 0, 0.3257], ["Cu", "1a", 0, 0, 0], ["Zn", "1d", 0.5, 0.5, 0.5], ["Zn", "2h", 0.5, 0.5, 0.1637]], "relaxed_in": "r²SCAN", "starting_structure": "a calculated one from the Alexandria database"}, "ground_state": {"method": "r²SCAN", "program": "our DFT code", "energy_above_hull_meV_per_atom": 35, "magnetic_order": "none"}, "notes_on_the_results": {"notes": ["Within 1.5 eV of the Fermi level the density of states, per eV and atom and averaged over about 0.1 eV, is highest (1.32) at −1.05 eV. Within 1.5 eV of the Fermi level it is lowest (0.25) at +0.25 eV.", "The rest of the states lies in shells that aren't named, such as most elements' outer s, or in no orbital, as between the atoms. At the Fermi level it is so large that the named shells are a poor description. Most metals' empty p shells aren't projected on, so their neighbours' counts and shares take in part of that weight.", "The remaining notes are on the crystal's structure and ground state.", "The crystal lies 35 meV per atom above another structure of this formula, one from Alexandria in space group Cmmm."]}, "run_times": {"this_property": ["Our DFT code, r²SCAN single point with density of states (6 atoms, 576 k-points, 3,872-point k-mesh for the density of states): 47 s on 4 vCPUs (Intel Xeon)."]}}